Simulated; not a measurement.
{"step": "SiH3N(CH3)2* → N(CH3)2* + SiH3*", "face": "Mo(111)", "about": "Part of a network of reactions for the thermal atomic layer deposition of Mo on itself. The slab was cut from the crystal at rev-vdW-DF2's lattice (a = 3.149 Å), and is 9.7 Å thick, with its lowest 50% of atoms held. In rev-vdW-DF2 its surface energy is 8% above that of the lowest face that was tried, (110). In rev-vdW-DF2's tests of this slab with Cl, CO and an adatom, a finer k-mesh than the energies' moved an energy of adsorption by up to 0.03 eV (1.5%), a wider cell (where the site was the same) by 0.010 eV (0.6%), and more held layers by 0.06 eV (3.7%), where the percentages are of those energies' mean size.", "method": "Plane-wave PAW DFT in our DFT code. rev-vdW-DF2 made the structures and vibrations, from starts that learned potentials proposed, and r²SCAN+rVV10, optB88-vdW and RPBE are single points on those structures. optB88-vdW is close kin to rev-vdW-DF2, so their agreement shows little, and RPBE has no dispersion, so it binds large fragments too weakly. A star marks what is adsorbed. Each fragment is alone in its cell on a clean face, where a film that grows is crowded and rough. Energies are electronic, with no zero-point energy unless they say so. The slab is Mo84, with its lowest 42 atoms held, in a cell of 1.20 nm² by 27.5 Å, with a dipole correction. Its k-mesh is 2×2 shifted for structures and 3×3 shifted for energies, which are extrapolated from a Gaussian smearing of 0.2 eV. Each energy had a search for lower electronic states. rev-vdW-DF2's also tested for a magnet, and the other methods have spin only where it found one. Wavenumbers are with the slab held still, so by the reduced mass the stretch of a bond to one of its atoms is too low, by up to about half where that atom is much the lighter. Reactants and products are each at their lowest found, and apart, from runs that aren't among those timed here. For a metal complex that any cycle doses, a whole silane, H2, O2, O3 and N2O, that is only among the forms in which it lands from the gas. Free molecules and solids were relaxed in rev-vdW-DF2 too, in cells and meshes of their own, and each method has one cutoff for them and the slab. Atoms count as bonded within 1.22 times the sum of their covalent radii plus 0.1 Å, and hollows of different stacking aren't told apart.", "search": "The learned potential PET-MAD began 18 scans and 40 guesses with the bonds half made, and refined the lowest, which it also tried at 24 other places. Another learned potential climbed from 32 copies of the lowest tops. DFT tried 2 of the lowest paths, and a lower one may exist. Moves between sites and conformers are taken to be faster than the step. One calculator jumped between all these structures, which is the likely cause of any warning on its trajectory's energy.", "known_errors": ["Against 15 barriers of small molecules on Ru, Rh, Ir and NiAl, derived from measurements (three are those of functionals that match molecular beams, one of them RPBE), the mean absolute error was 0.41 eV (46% of the mean size) in rev-vdW-DF2, 0.50 (55%) in r²SCAN+rVV10, 0.35 (39%) in optB88-vdW and 0.16 (18%) in RPBE. On average rev-vdW-DF2 put the 7 from the gas 0.56 eV (77%) too low, the 5 splittings on the surface 0.29 eV (31%) too low and the 3 recombinations 0.28 eV (22%) too high. In rev-vdW-DF2, 29 differences between them of over 0.2 eV (0.87 on average) were 58% off, and 86% had the right sign. So rev-vdW-DF2 missed our pass mark (0.2 eV and 25%, with differences under 50% off and 85% right in sign). RPBE met it. Trends between faces are barely tested. No measured case had a halogen, a precursor or a large ligand, or was on Mo or a silicide.", "A random 162 steps were searched again on PET-MAD alone, about three times as hard and from another seed. In rev-vdW-DF2 its top was over 0.1 eV lower (about 14% of a typical barrier) in 24, and that much higher in 11. Only 10 of the lower ones were converged saddles that lead to the products, and those were at most 0.5 eV lower.", "As a test of the program alone, VASP made r²SCAN+rVV10 single points on the same structures for 1099 steps of smaller fragments without spin. Its barriers differed from our DFT code's by a mean 0.004 eV (0.6% of their mean size), and by at most 0.03."], "outcome": "In DFT a rough band between a minimum of the reactants and one of the products showed no saddle above both, so the top is the highest minimum on it.", "top_above_the_reactants_eV": {"rev-vdW-DF2": 0.26, "r²SCAN+rVV10": 0.14, "optB88-vdW": 0.42, "RPBE": 0.52, "range": "0.38 eV, 113% of their mean size (0.28 eV without RPBE)"}, "top_above_the_free_molecule_eV": {"rev-vdW-DF2": -2.02, "r²SCAN+rVV10": -2.42, "optB88-vdW": -1.82, "RPBE": -0.65, "range": "1.77 eV, 102% of their mean size (0.60 eV without RPBE)", "signs": "agree"}, "reaction_energy_eV": {"rev-vdW-DF2": -1.42, "r²SCAN+rVV10": -1.69, "optB88-vdW": -1.24, "RPBE": -1.24, "range": "0.45 eV, 32% of their mean size (0.45 eV without RPBE)", "signs": "agree"}, "rates": {"about": "By transition-state theory, at kT/h over the highest in free energy of the top and the two sides, with no tunnelling, diffusion or count of equivalent paths. Where two fragments meet, a constant is per site, and is to be multiplied by both coverages. The adsorbate's atoms vibrate harmonically on a rigid slab, with imaginary modes and those under 50 cm⁻¹ raised to that, which understates the entropy of what is loosely bound.", "°C": [200, 300, 400], "forward": {"rev-vdW-DF2_zero_point_change_to_the_top_eV": -0.03, "rev-vdW-DF2_prefactor_over_the_top_at_300_°C_per_s": "7.7e+12", "log10_rate_constant_per_s": {"rev-vdW-DF2": [10.4, 10.9, 11.2], "r²SCAN+rVV10": [11.7, 11.9, 12.1], "optB88-vdW": [8.7, 9.5, 10.0], "RPBE": [7.6, 8.6, 9.3], "range": [4.1, 3.3, 2.8], "range_without_RPBE": [3.0, 2.4, 2.1]}}, "backward": {"rev-vdW-DF2_zero_point_change_to_the_top_eV": 0.02, "rev-vdW-DF2_prefactor_over_the_top_at_300_°C_per_s": "1.5e+13", "log10_rate_constant_per_s": {"rev-vdW-DF2": [-5.0, -1.7, 0.5], "r²SCAN+rVV10": [-6.6, -3.1, -0.6], "optB88-vdW": [-4.8, -1.6, 0.7], "RPBE": [-5.8, -2.5, -0.1], "range": [1.8, 1.5, 1.3], "range_without_RPBE": [1.8, 1.5, 1.3]}}, "from_the_gas": {"about": "Of an ideal gas that is trapped at every collision, and then either leaves or takes this step, on 15 sites a nm².", "collisions_per_site_and_s_at_10_Pa": [9300.0, 8500.0, 7800.0], "log10_chance_per_collision": {"rev-vdW-DF2": [0.0, 0.0, 0.0], "r²SCAN+rVV10": [0.0, 0.0, 0.0], "optB88-vdW": [0.0, 0.0, 0.0], "RPBE": [0.0, -0.1, -0.3], "range": [0.0, 0.1, 0.3], "range_without_RPBE": [0.0, 0.0, 0.0]}}}, "in_rev-vdW-DF2": {"apart": {"SiH3N(CH3)2*": "N to 1 Mo; Si to 3 Mo; H to 1 Mo (×2)", "N(CH3)2*": "N to 2 Mo", "SiH3*": "Si to 7 Mo; H to 1 Mo (×3)"}, "along_the_path": {"before": {"eV_against_the_top_on_the_structures_mesh": 0.0, "parting_N5–Si10_Å": 1.97, "bonded": "N to 1 Mo; Si to 5 Mo; H to 1 Mo (×3)"}, "top": {"eV_against_the_top_on_the_structures_mesh": 0.0, "parting_N5–Si10_Å": 1.97, "bonded": "N to 1 Mo; Si to 5 Mo; H to 1 Mo (×3)"}, "after": {"eV_against_the_top_on_the_structures_mesh": -1.65, "parting_N5–Si10_Å": 3.68, "bonded": "N to 2 Mo; Si to 7 Mo; H to 1 Mo (×3)"}}, "at_the_top": {"bonds_to_the_slab_Å": {"N5–Mo(s)": [2.36], "Si10–Mo(s)": [2.53, 2.71, 2.71, 2.82, 2.95], "H11–Mo(s)": [1.88], "H12–Mo(s)": [1.88], "H13–Mo(s)": [2.03]}, "own_bonds_Å": {"C1–N5": 1.48, "N5–C6": 1.48, "N5–Si10": 1.97, "Si10–H11": 1.7, "Si10–H12": 1.7, "Si10–H13": 1.64}, "bader_charge_e": -0.9, "bader_charges_e": {"C1": 0.3, "N5": -1.26, "C6": 0.3, "Si10": 1.53}, "work_function_eV": {"clean": 4.27, "with_it": 3.83}, "d_band_centre_of_the_bonded_atoms_when_clean_eV": -0.15, "largest_move_of_a_slab_atom_Å": 0.19, "wavenumbers_cm-1": "69 73 141 148 165 170 230 295 309 347 366 493 666 722 731 788 865 1004 1044 1089 1097 1145 1156 1170 1315 1345 1354 1372 1388 1414 1426 1438 1446 2833 2839 2906 2910 2947 2949", "structure_Å": "C1 0.00 0.00 2.51; H2 0.45 -0.13 3.51; H3 0.04 -0.98 2.00; H4 -1.07 0.23 2.61; N5 0.68 1.07 1.75; C6 0.46 2.32 2.50; H7 -0.63 2.50 2.63; H8 0.94 2.29 3.50; H9 0.84 3.22 1.98; Si10 2.47 0.72 1.00; H11 2.20 -0.88 1.49; H12 2.82 2.31 1.49; H13 3.95 0.44 1.64; Mo(s) 0.15 1.17 -0.55; Mo(s) 2.71 0.68 -1.52; Mo(s) 1.14 -1.44 0.04; Mo(s) 2.04 3.23 0.04; Mo(s) 5.22 0.20 0.07"}}, "doubts": ["Some of these results are doubtful; see the notes after them."], "notes_on_the_results": {"doubts": ["On PET-MAD the molecule broke as it landed in 63 of 112 tries, so it probably also has a faster way to split than this one."]}, "run_times": ["a search for a fragment's poses with the learned potential PET-MAD (97 atoms): 2,046 s on 16 vCPUs (Intel Xeon).", "a search for a step's saddles with the learned potential PET-MAD (97 atoms): 2,212 s on 16 vCPUs (Intel Xeon).", "rev-vdW-DF2 search for a saddle and its ends in our DFT code, with the learned potential PET-MAD choosing the steps (97 atoms): 8,917 s on 16 vCPUs (Intel Xeon).", "rev-vdW-DF2 relaxation of a slab in our DFT code (84 atoms): 71 s on 16 vCPUs (Intel Xeon).", "rev-vdW-DF2 single point on a slab in our DFT code, with a search for lower electronic states, 3 runs (84 to 97 atoms): 73 to 595 s each on 16 vCPUs (AMD EPYC, Intel Xeon).", "r²SCAN+rVV10 single point on a slab in our DFT code, with a search for lower electronic states, 2 runs (84 to 97 atoms): 220 to 372 s each on 16 vCPUs (AMD EPYC).", "optB88-vdW single point on a slab in our DFT code, with a search for lower electronic states, 2 runs (84 to 97 atoms): 70 to 219 s each on 16 vCPUs (AMD EPYC, Intel Xeon).", "RPBE single point on a slab in our DFT code, with a search for lower electronic states, 2 runs (84 to 97 atoms): 80 to 127 s each on 16 vCPUs (AMD EPYC, Intel Xeon).", "searches for saddles and their ends with a learned potential, and not DFT (97 atoms): 37 s on one shared H100.", "rev-vdW-DF2 force constants of an adsorbate by finite differences in our DFT code, 3 runs (97 atoms): 468 to 809 s each on 16 vCPUs (AMD EPYC, Intel Xeon)."]}